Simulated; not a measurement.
{"formula": "La8Au2Si", "space_group": "C2/m", "property": "relaxed structure and formation energy", "method": {"name": "r²SCAN", "program": "our DFT code", "known_error": "On alloys and other crystals with few anions or none in our tests, it missed measured formation enthalpies by 0.05 eV per atom and volumes by 1.5% on average. Its competing phases and elements may have used any of our builds. Put on one zero, their energies agreed within 0.13 meV per atom in nine of ten, but about one magnetic run in fifty ended in another state."}, "notes": ["The values with spin–orbit coupling rest on a further run, with no atom moved. All the others leave it out. In our tests on six compounds, our DFT code and VASP differed by 0.01 eV per atom on average in the coupling's effect on the formation energy.", "The hull is built from a list of measured and predicted phases of these elements, in the same method. Most of those were relaxed by a learned potential and then loosely by DFT, which in a few left the potential's cell as it was.", "In our tests the cohesive energies of 22 transition metals missed by 0.4 eV per atom on average, and a compound carries its elements' errors in proportion.", "The states at the Fermi level are averaged over about 0.1 eV.", "A label such as La1 counts that element's sites, in the structure's order.", "The formation energy is relative to double hcp La, fcc Au and diamond Si.", "Our list of phases has no other structure of this formula, so none was compared."], "values": {"formation_energy_eV_per_atom": -0.467, "energy_above_hull_meV_per_atom": 41, "cohesive_energy_eV_per_atom": 4.37, "band_gap_eV": 0.0, "states_at_fermi_level_per_eV_per_atom": 0.93, "unenhanced_sommerfeld_coefficient_mJ_per_K2_per_mol_of_atoms": 2.2, "density_g_per_cm3": 7.47, "volume_Å3_per_atom": 30.97, "magnetic_order": "none", "formation_energy_with_spin_orbit_eV_per_atom": -0.481, "band_gap_with_spin_orbit_eV": 0.0, "states_at_fermi_level_with_spin_orbit_per_eV_per_atom": 0.92, "dimensions_of_bonding": 3, "is_polar": false, "nearest_neighbours_Å": {"La–Au": 3.02, "La–Si": 3.12}, "neighbours": {"La1": "1 Si at 3.17 Å, 2 Au at 3.32 Å and 9 La at 3.40 to 4.02 Å", "La2": "3 Au (1 at 3.02 and 2 at 3.23 Å), 1 Si at 3.29 Å and 5 La (2 at 3.52, 1 at 3.64 and 2 at 3.86 Å)", "La3": "3 Au (1 at 3.04 and 2 at 3.83 Å) and 8 La at 3.51 to 3.97 Å", "La4": "1 Au at 3.07 Å, 2 Si at 3.12 Å and 9 La (3 at 3.39 to 3.40 and 6 at 3.86 to 4.02 Å)", "Au": "9 La (7 at 3.02 to 3.32 and 2 at 3.83 Å)", "Si": "8 La (4 at 3.12, 2 at 3.17 and 2 at 3.29 Å) [cube]"}, "lowest_mixture_of_other_formulas": [{"formula": "La2Au", "space_group": "Pnma", "share_of_atoms": 0.545, "formation_energy_eV_per_atom": -0.632, "structure_is_from": "the Materials Project"}, {"formula": "La5Si3", "space_group": "I4/mcm", "share_of_atoms": 0.242, "formation_energy_eV_per_atom": -0.676, "structure_is_from": "the Materials Project"}, {"formula": "La", "share_of_atoms": 0.212}], "energy_above_that_mixture_meV_per_atom": 41}, "structure": {"cell": {"a": 19.334, "b": 5.235, "c": 7.175, "beta": 110.25}, "sites": [["La", "4i", 0.0875, 0, 0.4637], ["La", "4i", 0.1705, 0, 1.0027], ["La", "4i", 0.2998, 0, 0.6506], ["La", "4i", 0.4831, 0, 0.2166], ["Au", "4i", 0.3308, 0, 0.2627], ["Si", "2a", 0, 0, 0]], "relaxed_in": "r²SCAN", "before_relaxation": {"source": "a calculated one from the Alexandria database", "space_group": "C2/m", "cell": {"a": 19.145, "b": 5.246, "c": 7.177, "beta": 110.15}, "sites": [["La", "4i", 0.0877, 0, 0.4627], ["La", "4i", 0.1684, 0, 0.9993], ["La", "4i", 0.3003, 0, 0.6597], ["La", "4i", 0.4846, 0, 0.2188], ["Au", "4i", 0.3305, 0, 0.2672], ["Si", "2a", 0, 0, 0]]}}, "notes_on_the_results": {"notes": ["DFT reaches this structure both by itself and after a learned potential has taken the relaxation's first steps. No distortion of lower symmetry was looked for, except any that an order of spins or orbitals brings, so the crystal may be unstable against one.", "No lower state came from starting with parallel or opposed spins."]}, "run_times": {"relaxation_and_ground_state": ["The learned potential PET-MAD, first guess at the structure, which DFT may not use (11 atoms): 9 s on 4 vCPUs (Intel Xeon).", "Our DFT code, r²SCAN single point, 4 runs (11 atoms): from 19 s (120 k-points, light settings) to 45 s (36 k-points, spin-polarised) on 4 vCPUs (AMD EPYC), summing to 1.9 min.", "Our DFT code, r²SCAN single point, 18 runs: from 15 s (11 atoms, 315 k-points) to 45 s (22 atoms, 60 k-points, spin-polarised, light settings) on 16 vCPUs (AMD EPYC), summing to 7.3 min.", "Our DFT code, r²SCAN relaxation, 2 runs (11 atoms): 11 s (48 k-points, 5 steps) and 31 s (120 k-points, 9 steps) on 16 vCPUs (AMD EPYC).", "Our DFT code, r²SCAN single point with band energies (11 atoms, 144 k-points, bands at 216 k-points): 27 s on 16 vCPUs (AMD EPYC).", "Our DFT code, r²SCAN single point with density of states (11 atoms, 72 k-points, 576-point k-mesh for the density of states): 17 s on 16 vCPUs (AMD EPYC).", "Our DFT code, r²SCAN+SOC single point with density of states (11 atoms, 72 k-points, 576-point k-mesh for the density of states): 1.8 min on 16 vCPUs (AMD EPYC).", "Together these used 2.9 vCPU-hours."]}}